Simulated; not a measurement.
{"material": "amorphous SiO₂/largely crystalline HfO₂ with an oxide layer of 50% Ag and 50% Dy", "family": "dipole layers between amorphous silica and largely crystalline hafnia", "design": {"dopant": "Ag", "codopant": "Dy", "share": 50}, "added_cations_1e14_per_cm2": {"Ag": 3.63, "Dy": 3.63}, "method": "Learned potentials made this structure. NEP89 quenched the two films, and PET-MAD relaxed them, and then, with every mass set to 25 u, melted the middle of the stack at 5000 K, held it at 3200 K for 4.5 ps, cooled it to 1400 K in 9 ps and then to 100 K, and relaxed it. r²SCAN in our DFT code at 500 eV (PAW, Γ point, dipole correction) then relaxed it for up to 12 steps, towards 0.12 eV/Å. Atoms tagged 0 stayed where the potentials put them, and those tagged 2 moved as one body. The undoped stacks' and crystalline oxides' values were calculated beforehand in our DFT code, with the same PAW files. A threshold shift is the vacuum step of a blank, which is the same stack with a layer of HfO₂, less this stack's. The learned potential is poor for open 4f shells, so it melted Y in place of Dy, and only the DFT relaxation tells the two apart. There Dy is trivalent, with its 4f electrons held in the core, so their levels are left out of the gap.", "check_against_measurements": "This method missed its check: for six elements, differences between mean shifts were 0.32 V off, where 0.25 was allowed and predicting no change gives 0.44. That supports a large change's direction, and not its size. The other quantities are unchecked. No measured shift was compared for Ag. Measured with Dy alone, in other stacks: about −0.25 V from a 1 nm cap, of which an unknown share reached the interface (Van Elshocht et al., Journal of Vacuum Science and Technology B 27, 209, 2009).", "limits": "There is no silicon channel, gate metal or fixed charge, and the layer was put at the interface by hand. The potentials have no explicit long-range electrostatics. PET-MAD's energies favour large dipoles more than r²SCAN's do, so it probably exaggerates differences between layers. The slab's free faces can set its gap. The melt's height is fixed by an assumed volume for each oxide, which the added thickness mostly repeats.", "note": "This is one small glass. Its step scatters from glass to glass by 0.6 to 1.2 V, depending on the layer, so only the mean of many is a prediction. A state's shares are as our DFT code divides it among the atoms, and another division would give other shares.", "caution": "Some of these results are doubtful; see the notes after them.", "zero_of_the_shifts": "The blank only adds HfO₂ to HfO₂, which should shift nothing, yet its vacuum step lies 0.26 ± 0.05 V from that of the stack with no layer, for an unknown cause. So the zero of these shifts is unsure by about that much, and those from the blank were mostly more negative than the measured ones.", "threshold_shift_of_all_cells_V": {"mean": -0.834, "standard_error": 0.084, "cells": 120, "mean_from_the_stack_with_no_layer": -0.566}, "r2SCAN": {"vacuum_step_hafnia_less_silica_eV": 0.557, "slab_gap_eV": 2.696, "highest_filled_state_shares": {"O": 0.85, "Si": 0.0, "Hf": 0.04, "Dy": 0.0, "Ag": 0.11}, "lowest_empty_state_shares": {"O": 0.51, "Si": 0.06, "Hf": 0.03, "Dy": 0.03, "Ag": 0.37}, "threshold_shift_V": -1.728, "largest_force_left_eV_per_angstrom": 0.085, "dopants": {"Ag": {"effective_coordination_number": 2.38, "oxygen_bond_angstrom": 2.214, "share_of_its_oxygens_on_Si": 0.44, "share_of_its_oxygens_on_Hf": 0.44}, "Dy": {"effective_coordination_number": 4.89, "oxygen_bond_angstrom": 2.263, "share_of_its_oxygens_on_Si": 0.31, "share_of_its_oxygens_on_Hf": 0.69}}, "Si_O_Si_bridges": 45, "oxygens_on_one_Si": 6, "O_O_bonds": 0}, "structure_from_the_learned_potentials": {"cell_angstrom": [10.5, 10.5, 29.0], "elements": "O O O O O Si Si O O O O O O O Si O O Si O O O Si Si Si Si O O Si O O O Si O Si O O O O O O O Si O O O Si O Si O O Si Si O O Si O Si O O Si Si O O O Si O Si O O Si O Si Hf Hf Hf Hf Hf O O O O Hf O O Hf O Hf Hf Hf O O O O Hf O Hf O O O O O O O O O O O O O O O Hf Hf O Hf O Hf O O O Hf O Hf O O O O Hf O Hf O Hf Hf Hf O O O O O O O O O Hf O O O O Dy Dy O Ag O Dy Ag Ag Ag O O Dy", "tags": "1110111100111110000111101000101100000110110110000100000100101100011000012121212121222121221112221112222122112112122122121111221111112122122122111111111111111111", "positions_angstrom": [[3.305, 8.657, 13.185], [2.417, 8.723, 10.834], [2.11, 4.762, 10.2], [6.349, 4.383, 5.842], [7.061, 8.897, 9.492], [3.903, 7.167, 12.81], [2.432, 4.653, 11.801], [4.928, 7.353, 11.542], [3.03, 7.819, 6.194], [0.044, 4.913, 8.573], [10.163, 0.402, 10.001], [6.081, 2.77, 12.936], [8.165, 9.751, 11.98], [6.177, 5.08, 11.662], [2.368, 9.57, 12.227], [4.617, 9.996, 6.363], [5.6, 1.878, 5.848], [1.66, 4.864, 8.629], [2.139, 3.711, 7.597], [0.925, 9.926, 12.696], [7.592, 7.272, 11.486], [5.484, 3.63, 11.726], [2.491, 9.278, 9.343], [7.954, 4.515, 6.106], [6.223, 6.538, 10.995], [3.749, 8.804, 8.543], [10.024, 2.492, 7.528], [2.183, 3.877, 5.976], [6.087, 2.868, 10.346], [4.959, 3.397, 7.922], [9.35, 4.12, 14.072], [0.007, 3.134, 13.498], [3.728, 3.622, 5.546], [8.817, 10.15, 6.242], [9.662, 0.844, 5.511], [1.021, 2.878, 5.38], [1.15, 9.013, 8.541], [9.857, 2.056, 12.295], [6.278, 6.463, 9.369], [2.187, 6.271, 8.034], [1.334, 2.246, 10.681], [2.679, 1.396, 10.49], [5.723, 0.973, 8.321], [9.531, 8.447, 10.028], [2.488, 0.37, 9.306], [6.803, 7.678, 8.393], [1.872, 5.429, 5.567], [10.202, 9.527, 9.025], [5.679, 7.827, 7.224], [5.285, 8.962, 15.556], [5.149, 3.364, 6.294], [10.038, 2.383, 5.9], [9.385, 9.998, 7.744], [8.171, 4.303, 7.722], [5.798, 0.552, 6.739], [3.81, 2.306, 9.88], [9.48, 3.697, 8.47], [8.848, 3.365, 5.36], [1.253, 3.958, 12.744], [4.233, 8.568, 7.029], [8.097, 8.656, 10.782], [9.336, 2.978, 9.926], [7.244, 10.468, 6.359], [8.555, 5.945, 5.59], [9.135, 7.288, 6.309], [2.705, 6.139, 12.384], [5.199, 2.328, 9.082], [8.223, 7.359, 7.668], [0.26, 7.228, 6.487], [1.817, 6.752, 6.522], [8.934, 8.699, 5.508], [10.252, 1.859, 10.69], [1.002, 1.313, 23.204], [5.6, 6.901, 15.83], [3.596, 3.063, 22.119], [4.871, 8.449, 19.353], [8.845, 6.563, 22.095], [3.224, 1.437, 17.722], [2.48, 4.812, 21.823], [9.076, 5.074, 17.74], [7.725, 4.814, 21.811], [2.576, 6.651, 17.824], [4.967, 3.067, 23.592], [7.409, 10.057, 23.629], [6.261, 1.312, 23.215], [9.62, 7.926, 17.644], [3.597, 6.565, 22.116], [4.694, 4.777, 19.429], [8.843, 10.063, 22.094], [2.154, 3.061, 23.64], [5.424, 3.16, 18.238], [3.567, 4.841, 17.672], [6.613, 5.25, 18.953], [6.262, 4.813, 23.212], [10.212, 3.063, 23.57], [1.006, 4.81, 23.206], [2.647, 3.034, 15.589], [6.791, 8.267, 19.184], [3.816, 3.051, 20.063], [5.006, 1.319, 21.633], [5.007, 8.313, 21.632], [7.41, 6.563, 23.626], [2.152, 6.563, 23.632], [3.878, 6.645, 19.871], [7.726, 8.312, 21.808], [10.254, 1.316, 21.614], [9.072, 6.333, 20.02], [6.85, 1.411, 19.02], [10.254, 8.317, 21.616], [0.714, 3.231, 18.116], [5.232, 10.13, 18.025], [6.263, 8.31, 23.21], [8.031, 6.896, 18.488], [7.41, 3.064, 23.628], [1.006, 8.314, 23.203], [7.511, 6.876, 16.279], [3.595, 10.066, 22.115], [4.966, 10.066, 23.587], [5.2, 1.388, 15.936], [2.151, 10.064, 23.636], [1.376, 1.936, 16.783], [1.29, 6.909, 16.337], [4.408, 3.289, 16.467], [7.864, 2.557, 16.774], [10.213, 6.564, 23.57], [4.966, 6.565, 23.592], [4.685, 7.216, 17.536], [4.81, 1.337, 19.382], [2.009, 10.466, 15.774], [3.88, 10.226, 16.507], [3.852, 3.81, 11.963], [10.357, 4.731, 19.352], [8.843, 3.064, 22.096], [7.522, 3.381, 18.508], [2.478, 1.315, 21.82], [10.254, 4.811, 21.618], [8.923, 3.229, 19.924], [2.481, 8.317, 21.822], [5.004, 4.818, 21.633], [3.912, 10.109, 20.064], [10.21, 10.069, 23.569], [7.725, 1.312, 21.817], [1.308, 6.015, 19.124], [0.683, 9.096, 16.8], [0.333, 2.017, 14.653], [2.628, 8.783, 17.715], [10.067, 8.748, 15.152], [5.745, 4.498, 15.612], [9.73, 10.483, 13.853], [7.408, 3.081, 14.715], [0.036, 0.395, 17.448], [6.414, 9.605, 13.779], [3.115, 0.568, 11.863], [9.704, 6.502, 15.891], [10.422, 1.038, 19.5], [3.018, 1.834, 13.788], [7.054, 1.08, 11.887], [4.693, 6.621, 14.08], [7.86, 0.823, 14.753], [7.085, 0.492, 16.888]]}, "structure_after_r2SCAN": {"cell_angstrom": [10.5, 10.5, 29.0], "elements": "O O O O O Si Si O O O O O O O Si O O Si O O O Si Si Si Si O O Si O O O Si O Si O O O O O O O Si O O O Si O Si O O Si Si O O Si O Si O O Si Si O O O Si O Si O O Si O Si Hf Hf Hf Hf Hf O O O O Hf O O Hf O Hf Hf Hf O O O O Hf O Hf O O O O O O O O O O O O O O O Hf Hf O Hf O Hf O O O Hf O Hf O O O O Hf O Hf O Hf Hf Hf O O O O O O O O O Hf O O O O Dy Dy O Ag O Dy Ag Ag Ag O O Dy", "tags": "1110111100111110000111101000101100000110110110000100000100101100011000012121212121222121221112221112222122112112122122121111221111112122122122111111111111111111", "positions_angstrom": [[3.35, 8.631, 13.147], [2.497, 8.682, 10.791], [2.137, 4.739, 10.166], [6.349, 4.383, 5.842], [7.066, 8.897, 9.478], [3.912, 7.127, 12.77], [2.514, 4.681, 11.752], [4.951, 7.266, 11.504], [3.03, 7.819, 6.194], [0.044, 4.913, 8.573], [10.15, 0.402, 9.979], [6.093, 2.71, 12.864], [8.246, 9.748, 11.914], [6.37, 5.051, 11.654], [2.47, 9.562, 12.158], [4.617, 9.996, 6.363], [5.6, 1.878, 5.848], [1.66, 4.864, 8.629], [2.139, 3.711, 7.597], [1.02, 10.047, 12.45], [7.629, 7.274, 11.467], [5.58, 3.648, 11.68], [2.491, 9.28, 9.325], [7.954, 4.515, 6.106], [6.279, 6.505, 10.986], [3.749, 8.804, 8.543], [10.024, 2.492, 7.528], [2.183, 3.877, 5.976], [6.146, 2.898, 10.285], [4.959, 3.397, 7.922], [9.571, 4.175, 14.023], [0.165, 3.129, 13.433], [3.728, 3.622, 5.546], [8.817, 10.15, 6.242], [9.662, 0.844, 5.511], [1.021, 2.878, 5.38], [1.15, 9.013, 8.541], [9.909, 2.095, 12.273], [6.313, 6.447, 9.356], [2.187, 6.271, 8.034], [1.371, 2.204, 10.655], [2.722, 1.372, 10.451], [5.723, 0.973, 8.321], [9.549, 8.411, 9.987], [2.501, 0.371, 9.25], [6.803, 7.678, 8.393], [1.872, 5.429, 5.567], [10.202, 9.527, 9.025], [5.679, 7.827, 7.224], [5.529, 8.803, 15.275], [5.149, 3.364, 6.294], [10.038, 2.383, 5.9], [9.385, 9.998, 7.744], [8.171, 4.303, 7.722], [5.798, 0.552, 6.739], [3.836, 2.315, 9.871], [9.48, 3.697, 8.47], [8.848, 3.365, 5.36], [1.402, 3.914, 12.682], [4.233, 8.568, 7.029], [8.128, 8.646, 10.747], [9.365, 2.972, 9.918], [7.244, 10.468, 6.359], [8.555, 5.945, 5.59], [9.135, 7.288, 6.309], [2.658, 6.185, 12.314], [5.221, 2.334, 9.08], [8.223, 7.359, 7.668], [0.26, 7.228, 6.487], [1.817, 6.752, 6.522], [8.934, 8.699, 5.508], [10.286, 1.85, 10.68], [1.338, 1.184, 22.859], [5.877, 6.72, 15.574], [3.932, 2.935, 21.774], [5.216, 8.327, 19.048], [9.18, 6.434, 21.751], [3.498, 1.322, 17.403], [2.816, 4.683, 21.478], [9.395, 4.97, 17.403], [8.061, 4.685, 21.466], [2.872, 6.521, 17.532], [5.303, 2.939, 23.247], [7.745, 9.929, 23.284], [6.597, 1.183, 22.87], [9.912, 7.815, 17.328], [3.933, 6.436, 21.771], [5.008, 4.669, 19.118], [9.178, 9.934, 21.75], [2.489, 2.932, 23.295], [5.72, 3.056, 17.923], [3.845, 4.73, 17.366], [6.921, 5.147, 18.626], [6.598, 4.684, 22.867], [10.547, 2.934, 23.226], [1.342, 4.682, 22.861], [2.875, 2.975, 15.329], [7.134, 8.202, 18.811], [4.121, 2.934, 19.721], [5.342, 1.191, 21.289], [5.343, 8.185, 21.287], [7.746, 6.434, 23.282], [2.488, 6.435, 23.288], [4.188, 6.528, 19.548], [8.062, 8.184, 21.463], [10.59, 1.188, 21.269], [9.382, 6.218, 19.673], [7.134, 1.316, 18.717], [10.59, 8.188, 21.271], [1.012, 3.101, 17.845], [5.516, 10.021, 17.699], [6.599, 8.182, 22.866], [8.343, 6.786, 18.148], [7.746, 2.936, 23.284], [1.341, 8.185, 22.858], [7.809, 6.745, 15.944], [3.931, 9.938, 21.77], [5.302, 9.938, 23.242], [5.48, 1.302, 15.659], [2.487, 9.935, 23.291], [1.631, 1.818, 16.519], [1.555, 6.771, 16.059], [4.653, 3.176, 16.194], [8.162, 2.458, 16.496], [10.548, 6.436, 23.225], [5.302, 6.436, 23.247], [5.009, 7.071, 17.266], [5.093, 1.219, 19.076], [2.265, 10.364, 15.437], [4.129, 10.096, 16.207], [3.976, 3.94, 11.866], [10.659, 4.626, 19.048], [9.179, 2.935, 21.751], [7.818, 3.28, 18.215], [2.814, 1.187, 21.476], [10.59, 4.683, 21.273], [9.242, 3.105, 19.587], [2.817, 8.188, 21.478], [5.34, 4.689, 21.288], [4.217, 9.975, 19.721], [10.546, 9.94, 23.224], [8.061, 1.184, 21.472], [1.62, 5.904, 18.836], [0.957, 8.909, 16.495], [0.503, 1.998, 14.553], [2.934, 8.661, 17.356], [10.35, 8.594, 14.843], [6.012, 4.42, 15.365], [9.991, 10.478, 13.856], [7.624, 3.006, 14.511], [0.255, 0.255, 17.066], [6.757, 9.368, 13.643], [3.286, 0.51, 11.751], [9.978, 6.295, 15.537], [10.672, 0.85, 19.154], [3.362, 1.746, 13.627], [7.046, 1.016, 11.865], [4.666, 6.466, 13.996], [8.066, 0.774, 14.512], [7.332, 0.394, 16.643]]}, "notes_on_the_results": {"known_limit": "Where our DFT code holds a lanthanide's 4f shell in the core, it uses pslibrary's PAW files with an added f projector. That projector was set by agreement with VASP, so a repeat in VASP isn't wholly independent. "}, "run_times": ["melt and quench of 2 cells with the learned potential PET-MAD, 64 runs (160 atoms): 2,062 to 4,887 s each on 4 vCPUs (AMD EPYC, Intel Xeon).", "r²SCAN relaxation in our DFT code, 120 runs (160 atoms): 135 to 909 s each on 16 vCPUs (AMD EPYC, Intel Xeon).", "HSE06 single point in our DFT code, 3 runs (160 atoms): 547 to 818 s each on 16 vCPUs (AMD EPYC)."]}